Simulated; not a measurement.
{"formula": "Ca2TeO5", "space_group": "C2/c", "property": "Seebeck coefficient against doping and temperature", "of": {"carriers": "electrons"}, "method": {"name": "Boltzmann equation at a constant relaxation time, on HSE06's bands with spin–orbit coupling, as our own script fitted them to its levels and r²SCAN's", "program": "The DFT code and BoltzTraP2 26.3.1", "known_error": "In our only tests with gaps over 1 eV in r²SCAN, on three oxides and TiCoSb, whose gaps reach 2.2 eV, it fell short of all 14 measured coefficients, typically by a third."}, "notes": ["BoltzTraP2 interpolated the bands from 212 k-points that symmetry leaves distinct, and misses further points near the edges by about 1 meV.", "Each mass is that of one parabolic band with as many electrons and the same conductivity or Seebeck coefficient.", "The values without an axis are for grains of all orientations side by side. In so low a symmetry the axes are the conductivity's principal ones, which are found anew at each doping and temperature.", "While one sign of carrier conducts, the coefficient depends on how the relaxation time changes with energy, and not on its length. The second set of values has scattering in proportion to the density of states, which in doped crystals missed measurements by more, nearly always falling short, and sometimes had the wrong sign.", "The highest power factor is sought among the dopings of 10¹⁷ to 10²¹ per cm³ that give the coefficient the carriers' own sign, and leave the Fermi level within 0.5 eV of the gap.", "Doping only moves the Fermi level in the static crystal's bands, which is crude at 10²¹ per cm³. Phonon drag and polarons are left out, and whether the crystal can be so doped or so heated isn't calculated.", "The remaining notes are on the crystal's structure and ground state.", "The gap in r²SCAN is typically 20 to 30% too narrow, by our tests."], "caution": "Some of these results are doubtful; see the notes after them.", "values": {"net_doping_per_cm3": [1e+18, 1e+19, 1e+20, 1e+21], "seebeck_coefficient_microvolt_per_K": {"300 K": [-413, -222, -74, null], "600 K": [-504, -309, -133, null], "900 K": [-560, -363, -178, -54]}, "seebeck_coefficient_with_scattering_by_density_of_states_microvolt_per_K": {"300 K": [-361, -175, -44, null], "600 K": [-450, -256, -88, null], "900 K": [-502, -305, -123, 3]}, "seebeck_coefficient_by_axis_microvolt_per_K": {"best conducting": {"300 K": [-413, -222, -74, null], "600 K": [-505, -310, -134, null], "900 K": [-562, -365, -181, -56]}, "second": {"300 K": [-413, -222, -75, null], "600 K": [-506, -311, -136, null], "900 K": [-564, -367, -183, -66]}, "third": {"300 K": [-411, -220, -71, null], "600 K": [-500, -304, -128, null], "900 K": [-552, -355, -169, -26]}}, "conductivity_over_relaxation_time_1e18_per_ohm_m_s": {"300 K": [0.051, 0.51, 4.7, null], "600 K": [0.048, 0.48, 4.5, null], "900 K": [0.045, 0.45, 4.2, 29]}, "conductivity_over_relaxation_time_by_axis_1e18_per_ohm_m_s": {"best conducting": {"300 K": [0.058, 0.57, 5.4, null], "600 K": [0.055, 0.54, 5.2, null], "900 K": [0.052, 0.51, 4.9, 36]}, "second": {"300 K": [0.051, 0.51, 4.8, null], "600 K": [0.049, 0.49, 4.6, null], "900 K": [0.046, 0.46, 4.4, 33]}, "third": {"300 K": [0.044, 0.44, 4.0, null], "600 K": [0.041, 0.4, 3.7, null], "900 K": [0.037, 0.37, 3.4, 18]}}, "fermi_level_above_the_conduction_band_bottom_eV": {"300 K": [-0.06, 0.01, 0.14, null], "600 K": [-0.17, -0.05, 0.12, null], "900 K": [-0.31, -0.13, 0.09, 0.5]}, "conductivity_mass_in_electron_masses": {"300 K": [0.55, 0.56, 0.6, null], "600 K": [0.59, 0.59, 0.63, null], "900 K": [0.63, 0.63, 0.66, 0.97]}, "seebeck_mass_in_electron_masses": {"300 K": [0.53, 0.54, 0.55, null], "600 K": [0.54, 0.55, 0.56, null], "900 K": [0.56, 0.56, 0.57, 0.6]}, "highest_power_factor_over_relaxation_time_1e10_W_per_m_K2_s": {"300 K": 3.0, "600 K": 8.0, "900 K": 14}, "doping_at_that_power_factor_per_cm3": {"300 K": 3e+19, "600 K": 1e+20, "900 K": 2e+20}, "seebeck_coefficient_at_that_power_factor_microvolt_per_K": {"300 K": -137, "600 K": -136, "900 K": -141}, "gap_of_these_bands_eV": 4.24}, "structure": {"cell": {"a": 11.067, "b": 5.427, "c": 7.504, "beta": 109.69}, "sites": [["Ca", "8f", 0.173, 0.4729, 0.3352], ["Te", "4a", 0, 0, 0], ["O", "4e", 0, 0.1249, 0.25], ["O", "8f", 0.1311, 0.2331, 0.0279], ["O", "8f", 0.1338, 0.2392, 0.6007]], "relaxed_in": "r²SCAN", "starting_structure": "a calculated one from the Alexandria database"}, "ground_state": {"method": "r²SCAN", "program": "dft", "energy_above_hull_meV_per_atom": 8, "magnetic_order": "none"}, "notes_on_the_results": {"notes": ["The bands are r²SCAN's, corrected by a fit to HSE06's own levels at 38 k-points. Near the edges the fit misses a point that is left out of it by about 2 meV, on average.", "The bands have a gap of 4.24 eV, against a gap of 3.13 eV in r²SCAN with spin–orbit coupling.", "Within 0.3 eV of their bottom, the conduction bands have minima at Γ (one valley).", "A null Seebeck coefficient at one doping is where the Fermi level would lie over 0.5 eV beyond the gap, which wasn't calculated.", "The remaining notes are on the crystal's structure and ground state.", "Another structure of this formula, one built by analogy with a form of Ca₂UO₅, in space group P2_1/c, lies 6 meV per atom below the crystal."]}, "run_times": {"this_property": ["r²SCAN+SOC single point with band energies, 5 runs (16 atoms, 50 k-points): from 9 s (bands at 8 k-points) to 48 s (bands at 29 k-points) on 16 vCPUs, summing to 2.6 min.", "Gaussian-process model of a hybrid's correction to the bands, 3 runs: 1 to 3 s each on 4 vCPUs, summing to 6 s.", "HSE06+SOC single point with band energies, 2 runs (16 atoms, 18 k-points, light settings): 52 s (bands at 12 k-points) and 3.6 min (bands at 18 k-points) on 16 vCPUs.", "BoltzTraP2, band interpolation and Boltzmann transport (16 atoms, 10 bands, 212 irreducible k-points): 5 s on 4 vCPUs (Intel Xeon).", "BoltzTraP2, band interpolation and search for valleys (16 atoms, 10 bands, 212 irreducible k-points): 3 s on 4 vCPUs (Intel Xeon).", "Together these used 1.9 vCPU-hours."]}}